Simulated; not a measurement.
{"formula": "Sr3Fe3N5", "space_group": "P-1", "property": "electric field gradients and quadrupole couplings", "method": {"name": "r²SCAN", "program": "dft", "known_error": "In our tests on 74 crystals, none a known magnet or with a U, 83 quadrupole couplings lay typically 10% from the measured ones, but small ones can be far off, and in four salts with nearly degenerate d orbitals Fe's Mössbauer splittings were mostly 1.6 to 3 times too large."}, "notes": ["The gradients are for atoms at rest. Vzz is the tensor's principal value of largest size. A coupling is the size of eQVzz/h, for the isotope's tabulated quadrupole moment Q (Stone, IAEA, INDC(NDS)-0833, 2021). A site's number counts its element's sites in the structure's order.", "The gradients are those of the magnetic state, whose order, uneven filling of the orbitals or slight distortion can give a site a gradient or an asymmetry that the structure's symmetry forbids. Where it makes a site's atoms differ, the largest is given. An NQR line leaves out the hyperfine field of that order, which would split it.", "The remaining notes are on the crystal's structure and ground state.", "r²SCAN can choose the wrong magnetic order, or give one to a crystal that really has none."], "caution": "Some of these results are doubtful; see the notes after them.", "structure": {"cell": {"a": 5.724, "b": 7.235, "c": 8.735, "alpha": 108.83, "beta": 104.74, "gamma": 94.99}, "sites": [["Sr", "2i", 0.1593, 0.179, 0.2074], ["Sr", "2i", 0.1667, 0.3665, 0.8774], ["Sr", "2i", 0.3041, 0.9153, 0.6092], ["Fe", "2i", 0.1887, 0.4586, 0.575], ["Fe", "2i", 0.4077, 0.6237, 0.2972], ["Fe", "2i", 0.411, 0.8269, 0.9779], ["N", "2i", 0.1273, 0.5598, 0.3819], ["N", "2i", 0.2584, 0.0301, 0.9119], ["N", "2i", 0.3042, 0.2124, 0.521], ["N", "2i", 0.2997, 0.7251, 0.1246], ["N", "2i", 0.4342, 0.6136, 0.7778]], "relaxed_in": "r²SCAN", "starting_structure": "a calculated one from the Materials Project"}, "values": {"sites": {"Sr1": {"Vzz_1e21_V_per_m2": 12.5, "asymmetry": 0.53, "isotope": "87Sr", "quadrupole_coupling_size_MHz": 92.1, "highest_NQR_line_MHz": 15.0}, "Sr2": {"Vzz_1e21_V_per_m2": 6.95, "asymmetry": 0.78, "isotope": "87Sr", "quadrupole_coupling_size_MHz": 51.2, "highest_NQR_line_MHz": 8.11}, "Sr3": {"Vzz_1e21_V_per_m2": 11.8, "asymmetry": 0.42, "isotope": "87Sr", "quadrupole_coupling_size_MHz": 86.9, "highest_NQR_line_MHz": 14.3}, "Fe1": {"Vzz_1e21_V_per_m2": -2.82, "asymmetry": 0.98}, "Fe2": {"Vzz_1e21_V_per_m2": -4.15, "asymmetry": 0.69}, "Fe3": {"Vzz_1e21_V_per_m2": -3.63, "asymmetry": 0.39}, "N1": {"Vzz_1e21_V_per_m2": -2.04, "asymmetry": 0.27, "Vzz_axis": "at 88° to its shortest bond (to Fe)", "isotope": "14N", "quadrupole_coupling_size_MHz": 1.01, "highest_NQR_line_MHz": 0.821}, "N2": {"Vzz_1e21_V_per_m2": -1.36, "asymmetry": 0.76, "Vzz_axis": "at 89° to its shortest bond (to Fe)", "isotope": "14N", "quadrupole_coupling_size_MHz": 0.67, "highest_NQR_line_MHz": 0.63}, "N3": {"Vzz_1e21_V_per_m2": -2.1, "asymmetry": 0.74, "Vzz_axis": "at 58° to its shortest bond (to Fe)", "isotope": "14N", "quadrupole_coupling_size_MHz": 1.04, "highest_NQR_line_MHz": 0.971}, "N4": {"Vzz_1e21_V_per_m2": -0.95, "asymmetry": 0.77, "Vzz_axis": "towards a neighbouring Fe", "isotope": "14N", "quadrupole_coupling_size_MHz": 0.469, "highest_NQR_line_MHz": 0.442}, "N5": {"Vzz_1e21_V_per_m2": -1.68, "asymmetry": 0.74, "Vzz_axis": "at 74° to its shortest bond (to Fe)", "isotope": "14N", "quadrupole_coupling_size_MHz": 0.828, "highest_NQR_line_MHz": 0.774}}}, "ground_state": {"method": "r²SCAN", "program": "dft", "energy_above_hull_meV_per_atom": 0, "magnetic_order": "antiferromagnetic"}, "notes_on_the_results": {"notes": ["By Löwdin's projections, N1's p orbital along the axis of Vzz holds 1.50 electrons, and the two across it 1.43 each on average; N3's p orbital along the axis of Vzz holds 1.48 electrons, and the two across it 1.40 each on average; N5's p orbital along the axis of Vzz holds 1.49 electrons, and the two across it 1.43 each on average. These counts move charge from anions to cations, so they compare only between sites with like neighbours, and to about 0.03 electron. In our tests an imbalance of under 0.2 electron followed the gradient poorly.", "Where the asymmetry is near 1, Vzz's sign and axis say little.", "The remaining notes are on the crystal's structure and ground state.", "Without a U, the gap in r²SCAN of a compound with moments on an open d shell can be several times too narrow."]}, "run_times": {"this_property": ["r²SCAN single point with electric field gradients (22 atoms, 140 k-points, spin-polarised): 1.9 min on 16 vCPUs (AMD EPYC).", "r²SCAN single point (22 atoms, 140 k-points, spin-polarised): 1.9 min on 16 vCPUs (AMD EPYC).", "Together these used 60 vCPU-minutes."]}}